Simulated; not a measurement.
{"formula": "BaCuCo2F8", "space_group": "P-1", "property": "electric field gradients and quadrupole couplings", "method": {"name": "r²SCAN+U (U = 2.3 eV on Co)", "program": "dft", "known_error": "In our tests on 74 crystals, none a known magnet or with a U, 83 quadrupole couplings lay typically 10% from the measured ones, but small ones can be far off, and in four salts with nearly degenerate d orbitals Fe's Mössbauer splittings were mostly 1.6 to 3 times too large."}, "notes": ["The gradients are for atoms at rest. Vzz is the tensor's principal value of largest size. A coupling is the size of eQVzz/h, for the isotope's tabulated quadrupole moment Q (Stone, IAEA, INDC(NDS)-0833, 2021). A site's number counts its element's sites in the structure's order.", "The gradients are those of the magnetic state, whose order, uneven filling of the orbitals or slight distortion can give a site a gradient or an asymmetry that the structure's symmetry forbids. Where it makes a site's atoms differ, the largest is given. An NQR line leaves out the hyperfine field of that order, which would split it.", "The remaining notes are on the crystal's structure and ground state.", "r²SCAN+U can choose the wrong magnetic order, or give one to a crystal that really has none."], "caution": "Some of these results are doubtful; see the notes after them.", "structure": {"cell": {"a": 4.56, "b": 5.133, "c": 7.534, "alpha": 94.64, "beta": 91.17, "gamma": 96.55}, "sites": [["Ba", "1a", 0, 0, 0], ["Cu", "1b", 0, 0, 0.5], ["Co", "2i", 0.4742, 0.5317, 0.6934], ["F", "2i", 0.1356, 0.2273, 0.3235], ["F", "2i", 0.1517, 0.2426, 0.7102], ["F", "2i", 0.3568, 0.717, 0.4836], ["F", "2i", 0.4392, 0.7282, 0.9227]], "relaxed_in": "r²SCAN+U (U = 2.3 eV on Co)", "starting_structure": "a calculated one from the Alexandria database"}, "values": {"sites": {"Ba": {"Vzz_1e21_V_per_m2": 14.1, "asymmetry": 0.73, "isotope": "137Ba", "quadrupole_coupling_size_MHz": 80.5, "highest_NQR_line_MHz": 43.7}, "Cu": {"Vzz_1e21_V_per_m2": -22.0, "asymmetry": 0.45, "Vzz_axis": "at 88° to its shortest bond (to F)", "isotope": "63Cu", "quadrupole_coupling_size_MHz": 117, "highest_NQR_line_MHz": 60.5}, "Co": {"Vzz_1e21_V_per_m2": 6.58, "asymmetry": 0.82, "isotope": "59Co", "quadrupole_coupling_size_MHz": 66.8, "highest_NQR_line_MHz": 13.3}, "F1": {"Vzz_1e21_V_per_m2": 10.2, "asymmetry": 0.38}, "F2": {"Vzz_1e21_V_per_m2": 8.06, "asymmetry": 0.68}, "F3": {"Vzz_1e21_V_per_m2": -8.06, "asymmetry": 0.1}, "F4": {"Vzz_1e21_V_per_m2": 6.12, "asymmetry": 0.35}}}, "ground_state": {"method": "r²SCAN+U", "program": "dft", "energy_above_hull_meV_per_atom": 109, "magnetic_order": "antiferromagnetic"}, "notes_on_the_results": {"notes": ["By Löwdin's projections, Cu's d orbitals hold 9.18 electrons, and dxy + dx²−y² − (dxz + dyz)/2 − dz² is −0.72, with z along the axis of Vzz. These counts move charge from anions to cations, so they compare only between sites with like neighbours, and to about 0.03 electron. A positive imbalance makes Vzz more positive, but uneven p orbitals, which aren't counted, often outweigh it.", "Where the asymmetry is near 1, Vzz's sign and axis say little.", "The remaining notes are on the crystal's structure and ground state.", "The electrons with a U may settle in several states, and this is the lowest that a search found in this cell.", "The crystal has moments on Cu, which has no U, and in our tests on such compounds the gap in r²SCAN+U was typically a third of HSE06's."]}, "run_times": {"this_property": ["r²SCAN+U single point with electric field gradients (24 atoms, 128 k-points, spin-polarised): 64 s on 16 vCPUs (AMD EPYC).", "r²SCAN+U single point (24 atoms, 128 k-points, spin-polarised): 78 s on 16 vCPUs (AMD EPYC).", "Together these used 38 vCPU-minutes."]}}